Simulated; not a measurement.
{"formula": "MnPd14In", "space_group": "P4/mmm", "property": "Bader charges", "method": {"name": "r²SCAN, with Bader's analysis of the density", "program": "our DFT code", "known_error": "In our tests on over 100 crystals, our DFT code's and VASP's mean charges of an element differed by 0.01 e in the median, and by about 0.3 e at most, in perchlorates, where our DFT code's match a calculation with all the electrons."}, "notes": ["Sites are numbered by element in the order of the structure's list, and are given only where an element's atoms differ by 0.05 e or more.", "A Bader charge is not an oxidation state: in a salt it's usually smaller, and in an alloy it also counts how the atoms share the space.", "Our own script averages the atoms' charges, and gives any maximum of the density on a bond between two like atoms of a non-metal or metalloid to those atoms.", "Electrons between the atoms, as in an electride, count as an atom's unless the density has a maximum there.", "The remaining notes are on the crystal's structure and ground state.", "r²SCAN can give a metal moments that are too large, or that the real one lacks, and can choose the wrong order."], "structure": {"cell": {"a": 5.562, "c": 7.85}, "sites": [["Mn", "1a", 0, 0, 0], ["Pd", "1b", 0, 0, 0.5], ["Pd", "1d", 0.5, 0.5, 0.5], ["Pd", "2e", 0, 0.5, 0.5], ["Pd", "2f", 0, 0.5, 0], ["Pd", "8r", 0.2479, 0.2479, 0.2494], ["In", "1c", 0.5, 0.5, 0]], "relaxed_in": "r²SCAN", "starting_structure": "a calculated one from the Alexandria database"}, "values": {"mean_charges_e": {"Mn": 0.98, "Pd": -0.13, "In": 0.89}, "charges_of_unlike_sites_e": {"Pd1": -0.02, "Pd2": -0.02, "Pd3": -0.04, "Pd4": -0.26, "Pd5": -0.16}, "mean_basin_volumes_Å3": {"Mn": 10.9, "Pd": 15.6, "In": 13.9}}, "ground_state": {"method": "r²SCAN", "program": "our DFT code", "energy_above_hull_meV_per_atom": 9, "magnetic_order": "antiferromagnetic"}, "run_times": {"this_property": ["Our DFT code, r²SCAN single point with Bader charges (32 atoms, 324 k-points, spin-polarised): 3.5 min on 16 vCPUs (Intel Xeon)."]}}